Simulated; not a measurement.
{"formula": "Rb2YScTe4", "space_group": "P2/m", "property": "point defect", "of": {"defect": "Sc vacancy"}, "method": {"name": "r²SCAN+rVV10 supercell at one k-point, searched from several starting structures in PBEsol, corrected for its size, and set against HSE06's band edges", "program": "VASP 6.6.1, with our DFT code for the band edges and the permittivity, and pydefect 0.10.1 for the correction", "known_error": "This sort of defect wasn't checked systematically, but donors' levels deeper than 0.1 eV were 0.4 eV from measured ones on average, and anion vacancies' 0.6 eV, and localised holes were up to 0.8 eV too deep; formation energies were 0.5 eV off for Schottky and Frenkel pairs, nearly all in halides, and a like calculation of neutral oxygen vacancies was 0.8 eV off."}, "notes": ["Charges from +3 to −3 were calculated, in a supercell of 48 atoms whose images lie 9.8 Å apart. There, at one mean-value k-point, away from Γ, VASP relaxed 44 defect structures with PBEsol, and then, with r²SCAN+rVV10, the best at each charge that the defect held. A relaxation stops, often at its first step in the second functional, once it is predicted to gain under 4 meV more in the first or 8 meV in the second, and that gain is counted. One that runs out of steps may have up to 50 meV left. The size correction (after Kumagai and Oba) uses a static permittivity of 7.7 to 15.2 by axis.", "At a charge of −1 or above, the vacancy's holes can bond the anions around it in many ways. So further starting structures brought those anions together, or moved one towards the empty site. The most promising new structures, if any, were also relaxed in r²SCAN+rVV10, and count where it finds them clearly lower. A still lower one isn't ruled out.", "The remaining notes are on the crystal's structure and ground state.", "The gap in r²SCAN+rVV10 is typically 20 to 30% too narrow, by our tests.", "With spin–orbit coupling a gap in r²SCAN+rVV10 is usually too narrow, so it needn't be nearer the real one than the gap without."], "caution": "Some of these results are doubtful; see the notes after them.", "structure": {"cell": {"a": 7.622, "b": 4.396, "c": 8.789, "beta": 106.77}, "sites": [["Rb", "1a", 0, 0, 0], ["Rb", "1e", 0.5, 0.5, 0], ["Y", "1f", 0, 0.5, 0.5], ["Sc", "1g", 0.5, 0, 0.5], ["Te", "2m", 0.2433, 0, 0.6993], ["Te", "2n", 0.2786, 0.5, 0.306]], "relaxed_in": "r²SCAN+rVV10", "starting_structure": "a calculated one from the Alexandria database"}, "values": {"host_band_gap_eV": 1.76, "stable_charges": [1, -2, -3], "further_charges_may_be_stable": true, "transition_levels": [{"charges": "+1/-2", "above_valence_band_eV": 0.58, "below_conduction_band_eV": 1.18}, {"charges": "-2/-3", "above_valence_band_eV": 1.0, "below_conduction_band_eV": 0.77, "kind": "hole localised at the defect"}], "formation_energy_with_fermi_level_at_valence_band_top_eV": {"+3": 2.42, "+2": 1.99, "+1": 1.84, "-1": 3.21, "-2": 3.59, "-3": 4.58}, "formation_energy_with_fermi_level_in_mid_gap_eV": 1.83, "growth_for_these_energies": {"favours_the_defect": "most", "chemical_potentials_from_elements_at_0_K_eV": {"Sc": -3.68}, "in_equilibrium_with": ["the phases into which the crystal would decompose, in its place", "solid RbScTe₂ (structure by analogy)", "solid Rb₂Te₃ from the Materials Project", "solid Rb₂Te₅ from the Materials Project"]}, "opposite_growth": {"chemical_potentials_from_elements_at_0_K_eV": {"Sc": -0.08}, "in_equilibrium_with": ["the phases into which the crystal would decompose, in its place", "solid RbScTe₂ (structure by analogy)", "solid Rb₂Te from the Materials Project", "solid Sc₂Te from the Materials Project"], "adds_to_formation_energy_eV": 3.6}, "unpaired_electrons": {"+1": 0, "-2": 1, "-3": 0}}, "ground_state": {"method": "r²SCAN+rVV10", "program": "our DFT code", "energy_above_hull_meV_per_atom": 8, "magnetic_order": "none"}, "notes_on_the_results": {"notes": ["Aligned by the mean electrostatic potential, HSE06's valence-band top lies 0.20 eV below r²SCAN+rVV10's, and its conduction-band bottom 0.25 eV above r²SCAN+rVV10's, whose gap is 1.31 eV with the supercell's settings. These values leave out spin–orbit coupling, which narrows the ground state's gap by 0.29 eV. Unless it is said below, a deep level stays put while those edges move, so its depth changes by that edge's shift.", "The level (+1/−2) is where those two charges cross, but the charge 0 may be stable between them, since its hole might trap itself in so polar a crystal, and no distortion that would trap it was calculated. The charge of +1 may not be stable at all, since the state at a charge of 0 may lie lower. At the level (−2/−3) the hole is localised on a single Te (one with 3 Rb, 1 Sc and 1 Y neighbours). Its energy is taken from the orbital that it empties, in the distorted cell with that orbital filled, since r²SCAN would spread it out, and moves with the valence-band top from r²SCAN to HSE06. In our tests holes that spread this far over their neighbours came out 0.2 to 0.3 eV too deep in a cell of the usual size.", "At a charge of −3, its 6 nearest Te (at first 2.98 Å away) move about 0.15 Å outwards. At a charge of +1, one Te atom nearby moves 2.5 Å, into the empty site, and then has 4 Te at 2.99 to 3.08 Å. At a charge of −2 the defect has the localised hole. 46% of its orbital is on one Te, with 14% in all on two more Te, up to 4.7 Å away. The first Te's bond to Sc, of 2.89 Å, lengthens by 0.08 Å, its bond to Y, of 2.99 Å, lengthens by 0.09 Å, and its 3 bonds to Rb, of 3.51 to 3.65 Å, lengthen by between 0.04 and 0.10 Å.", "At a charge of −1 it or the atoms near it can rearrange, but the best such structure that was found misses being stable by 0.21 eV where it comes nearest: its 6 nearest Te (at first 2.98 Å away) move by up to 0.2 Å outwards and 0.5 Å inwards, and two Te have formed a bond of 2.81 Å.", "These energies put the crystal 8 meV per atom above its competing phases of other formulas, which is within the functional's error, so it is taken as level with them, which narrows the chemical potentials' range or fixes them.", "The following capture's numbers are only for information, and aren't settled, since the carrier is loosely trapped, and in GaN such a one's emission came out 0.8 eV too low. At a charge of −2 the defect can capture an electron from the conduction-band bottom, which frees 0.77 eV. The atoms then move, by 2.9 amu^½ Å in mass-weighted distance, and give 0.22 eV to phonons, so the emission peaks at 0.55 eV. Of that relaxation, 0.07 eV is the correction for the cell's size, mostly for the ions' polarisation beyond it. The motion and its forces are only those within the cell. By the forces that set off that motion, the phonons' mean energy is 19 meV, and so the Huang–Rhys factor is 11. That makes the band 0.15 eV wide at half its height in the cold, and 0.25 eV at 300 K. The two states' parabolas cross 0.35 eV up, which is the classical barrier to capture without light. Any error in HSE06's gap passes into these energies.", "These further numbers aren't settled. A state at a charge of 0 isn't counted, since this method can't put a further, loosely held hole on the same footing as the trapped first one. If it is counted, then by r²SCAN+rVV10's own states, at +3, +2, +1, 0, −1 and −3, without the trapped one, the metastable (0/−1) lies 0.15 eV above the valence-band top, and (+1/−1) lies 0.69 eV above the valence-band top. A carrier in a wide orbital is counted from its band edge there, and moves with it from r²SCAN to HSE06. The energy of so spread a hole depends on the cell. At its one k-point, the perfect crystal's highest filled level lies 0.15 eV below the valence-band top.", "With the Fermi level less than 0.23 eV below the conduction-band bottom its energy is below zero, so it would form until it had pushed the Fermi level back.", "The size correction reaches 1.7 eV, so the energy at a charge of −3 is less sure. At a charge of +1 it has in effect become Te on Sc's site beside a vacancy of Te. No barrier to that change was calculated, so a plain vacancy may persist, with other levels. Only the nearest neighbours are listed, so longer bonds may be left out."]}, "run_times": {"this_property": ["Our DFT code, r²SCAN single point, 2 runs (8 atoms): 12 s (36 k-points) and 16 s (140 k-points) on 4 vCPUs (Intel Xeon).", "Our DFT code, r²SCAN single point with band energies (8 atoms, 36 k-points, bands at 96 k-points): 5 s on 16 vCPUs (AMD EPYC).", "Our DFT code, r²SCAN single point with band energies, 2 runs (8 atoms): 12 s (36 k-points, bands at 21 k-points) and 15 s (72 k-points, bands at 4 k-points) on 4 vCPUs (Intel Xeon).", "Our DFT code, HSE06 single point with band energies (8 atoms, 48 k-points, bands at 2 k-points): 2.4 min on 16 vCPUs (Intel Xeon).", "Our DFT code, r²SCAN DFPT Γ-point phonons, permittivity and Born charges with their ground state (8 atoms, 80 k-points, further k-points of its own for the field's response): 43 s on 16 vCPUs (AMD EPYC).", "pydefect, finite-size charge corrections, 53 runs: 2 to 5 s each on 4 vCPUs, summing to 2.3 min.", "Its runs, timed or not, include those on the perfect crystal, and any on an element, but not those behind its hull of competing phases."]}}